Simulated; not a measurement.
{"formula": "BiGaAsO6", "space_group": "P-31c", "property": "band gap", "method": {"name": "HSE06, without phonons or spin–orbit coupling, but for the values that name the coupling", "program": "dft", "known_error": "In our tests HSE06 closed several narrow gaps, of up to 0.3 eV, and an optical one of 0.75 eV. A zero can also be false where the real crystal has a lower symmetry."}, "notes": ["The calculation keeps the crystal's symmetry, so it could miss a gap that needs orbitals or charges to order, or atoms to pair."], "caution": "The crystal's structure or ground state is in some doubt; see the notes after the results.", "values": {"band_gap_eV": 0.0, "band_gap_with_spin_orbit_eV": 0.0}, "structure": {"cell": {"a": 5.019, "c": 9.413}, "sites": [["Bi", "2b", 0, 0, 0], ["Ga", "2c", "1/3", "2/3", 0.25], ["As", "2d", "2/3", "1/3", 0.25], ["O", "12i", 0.0184, 0.3771, 0.641]], "relaxed_in": "r²SCAN", "starting_structure": "a calculated one from the Alexandria database"}, "ground_state": {"method": "r²SCAN", "program": "dft", "energy_above_hull_meV_per_atom": 91, "band_gap_eV": 0.0, "band_gap_with_spin_orbit_eV": 0.0, "magnetic_order": "none"}, "notes_on_the_results": {"notes": ["The valence and conduction bands overlap, by at least 0.60 eV.", "When HSE06 is made self-consistent with spin–orbit coupling, any gap is still under 0.05 eV.", "The remaining notes are on the crystal's structure and ground state.", "By the formula's charges, its Bi has a partly filled s shell, so in the real crystal those ions may split into two valences and open a gap. In our tests BaBiO₃, SrBiO₃ and BiO₂ were metals with one Bi site, but had gaps in lower forms with two."]}, "run_times": {"this_property": ["HSE06 single point with band energies (18 atoms, 75 k-points, bands at 10 k-points): 33 s on 16 vCPUs (AMD EPYC).", "HSE06+SOC single point with band energies (18 atoms, 75 k-points, bands at 3 k-points): 2.6 min on 32 vCPUs (AMD EPYC).", "Together these used 91 vCPU-minutes."]}}